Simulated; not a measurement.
{"formula": "C16H14BrNO2", "space_group": "P2_1", "property": "Bader charges", "method": {"name": "r²SCAN+rVV10, with Bader's analysis of the density", "program": "our DFT code", "known_error": "In our tests on over 100 crystals, our DFT code's and VASP's mean charges of an element differed by 0.01 e in the median, and by about 0.3 e at most, in perchlorates, where our DFT code's match a calculation with all the electrons."}, "notes": ["Sites are numbered by element in the order of the structure's list, and are given only where an element's atoms differ by 0.05 e or more.", "A Bader charge is not an oxidation state: in a salt it's usually smaller, and in an alloy it also counts how the atoms share the space.", "Our own script averages the atoms' charges, and gives any maximum of the density on a bond between two like atoms of a non-metal or metalloid to those atoms.", "The remaining notes are on the crystal's structure and ground state.", "In a crystal of molecules, the gap in r²SCAN+rVV10 was typically 35 to 45% narrower than by G₀W₀ in our tests."], "structure": {"cell": {"a": 5.828, "b": 7.818, "c": 15.198, "beta": 97.24}, "sites": [["C", "2a", -0.0018, 0, 0.2282], ["C", "2a", 0.0344, 0.2746, 0.4209], ["C", "2a", 0.0816, 0.6129, 0.3848], ["C", "2a", 0.0839, 0.799, 0.3635], ["C", "2a", 0.0856, 0.6757, 0.1368], ["C", "2a", 0.111, 0.1083, 0.1625], ["C", "2a", 0.1494, 0.8757, 0.6155], ["C", "2a", 0.1539, 0.5522, 0.0796], ["C", "2a", 0.1614, 0.8631, 0.2734], ["C", "2a", 0.2342, 0.7295, 0.2109], ["C", "2a", 0.2515, 0.3491, 0.4384], ["C", "2a", 0.2774, 0.5213, 0.4191], ["C", "2a", 0.3591, 0.9431, 0.3357], ["C", "2a", 0.3737, 0.482, 0.0971], ["C", "2a", 0.4521, 0.654, 0.2274], ["C", "2a", 0.477, 0.0298, 0.8287], ["H", "2a", -0.0151, 0.1957, 0.1273], ["H", "2a", 0.0068, 0.1414, 0.4359], ["H", "2a", 0.0602, 0.5817, 0.7208], ["H", "2a", 0.0376, 0.513, 0.022], ["H", "2a", 0.0853, 0.2308, 0.8784], ["H", "2a", 0.0774, 0.3584, 0.6228], ["H", "2a", 0.1581, 0.4368, 0.8036], ["H", "2a", 0.1836, 0.0297, 0.1134], ["H", "2a", 0.2521, 0.1847, 0.1964], ["H", "2a", 0.3206, 0.8208, 0.6318], ["H", "2a", 0.3068, 0.973, 0.8146], ["H", "2a", 0.3995, 0.2748, 0.4667], ["H", "2a", 0.4453, 0.5823, 0.4309], ["H", "2a", 0.4274, 0.1888, 0.7152], ["O", "2a", 0.2827, 0.8891, 0.4122], ["O", "2a", 0.4722, 0.5277, 0.6695], ["N", "2a", 0.1281, 0.0419, 0.6319], ["Br", "2a", 0.4766, 0.3203, 0.0174]], "relaxed_in": "r²SCAN+rVV10", "starting_structure": "a measured one from the Crystallography Open Database"}, "values": {"mean_charges_e": {"C": 0.18, "H": 0.06, "O": -1.16, "N": -1.3, "Br": -0.09}, "charges_of_unlike_sites_e": {"C1": 0.03, "C2": -0.04, "C3": 0.56, "C4": 0.39, "C5": -0.04, "C6": -0.02, "C7": 0.56, "C8": 0.01, "C9": 0.02, "C10": -0.01, "C11": -0.03, "C12": -0.03, "C13": 1.64, "C14": -0.13, "C15": -0.04, "C16": 0.0, "H1": 0.02, "H2": 0.07, "H3": 0.03, "H4": 0.08, "H5": 0.07, "H6": 0.09, "H7": 0.02, "H8": 0.01, "H9": 0.02, "H10": 0.08, "H11": 0.08, "H12": 0.08, "H13": 0.08, "H14": 0.1, "O1": -1.08, "O2": -1.24}, "mean_basin_volumes_Å3": {"C": 9.7, "H": 6.5, "O": 16.9, "N": 16.0, "Br": 37.4}}, "ground_state": {"method": "r²SCAN+rVV10", "program": "our DFT code", "energy_above_hull_meV_per_atom": 251, "magnetic_order": "none"}, "notes_on_the_results": {"notes": ["The basins leave out 3% of the cell, where the density is under 0.001 electrons per bohr³.", "The remaining notes are on the crystal's structure and ground state.", "Its volume ends 7% smaller than in the measured structure from which it began. The calculation leaves out thermal and zero-point expansion."]}, "run_times": {"this_property": ["Our DFT code, r²SCAN+rVV10 single point with Bader charges (68 atoms, 60 k-points): 35 s on 16 vCPUs (AMD EPYC)."]}}